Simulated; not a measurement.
{"formula": "Fr2KTlCl6", "space_group": "Fm-3m", "property": "refractive index and optical absorption", "method": {"name": "r²SCAN+rVV10 by independent particles, moved to HSE06's gap, without excitons, local fields, phonons or spin–orbit coupling", "program": "dft", "known_error": "In our tests on 54 crystals with direct gaps over 1.2 eV, it missed the refractive index measured below the gap by 3% on average, while Abbe numbers were about a quarter too high, and absorption near the edge was often only half the measured."}, "notes": ["If p, d or f levels of Tl form a band edge, spin–orbit coupling mixes them, which can brighten a weak or forbidden transition, though not one that parity forbids.", "The onsets share the error of HSE06's gap. In our tests on 150 semiconductors to which it gave 1 to 4 eV, HSE06 missed the measured gap by 0.3 eV on average, and was up to about 1 eV too narrow in ionic ones.", "The remaining notes are on the crystal's structure and ground state.", "Nearly all the compounds of Fr from which the hull is built are copies of like elements' compounds, so a missing competing phase is likelier than usual.", "The gap of a halide in r²SCAN+rVV10 is typically 25 to 35% too narrow, by our tests."], "structure": {"cell": {"a": 11.021}, "sites": [["Fr", "8c", 0.25, 0.25, 0.25], ["K", "4a", 0, 0, 0], ["Tl", "4b", 0.5, 0.5, 0.5], ["Cl", "24e", 0.2657, 0, 0]], "relaxed_in": "r²SCAN+rVV10", "starting_structure": "a guess, made by putting other elements into another crystal's structure, with its cell estimated from like compounds, by learned potentials and a fit to DFT's volumes"}, "values": {"refractive_index_at_long_wavelengths": 1.73, "electronic_permittivity": 2.99, "refractive_index_at_589_nm": 1.76, "abbe_number": 28, "onset_of_direct_absorption_at_1_per_μm_eV": 4.02, "onset_above_band_gap_eV": 0.29, "onset_of_direct_absorption_at_10_per_μm_eV": 4.45, "direct_absorption_at_589_nm_per_μm": 0, "efficiency_of_an_ideal_solar_cell_0.5_μm_thick_by_direct_absorption_percent": 0.0}, "ground_state": {"method": "r²SCAN+rVV10", "program": "dft", "energy_above_hull_meV_per_atom": 2, "magnetic_order": "none"}, "notes_on_the_results": {"notes": ["Every transition is moved up by 0.86 eV, which makes the least direct gap 3.77 eV, as in HSE06. The band gap in HSE06 is 3.73 eV, and without phonons nothing is absorbed between the two.", "The transition across r²SCAN+rVV10's least direct gap, at Γ, is forbidden or nearly so: its Kane energy 2|p|²/m is under 0.01 eV. The first transition at that point whose mean Kane energy is 1 eV or more lies 0.27 eV higher.", "Up to 11 eV, the mean ε₂, smoothed by 0.1 eV, has peaks of 1.7 at 4.7 eV, 5.8 at 6.3 eV and 4.2 at 9.1 eV."]}, "run_times": {"this_property": ["HSE06 single point with band energies (10 atoms, 3×3×3 k-mesh, bands at 3 k-points): 25 s on 16 vCPUs (Intel Xeon).", "r²SCAN+rVV10 single point with independent-particle optics, 2 runs (10 atoms, 4×4×4 k-mesh): 35 s (1 k-point for the optics, 24 empty bands) and 3.5 min (58 empty bands, k·p interpolation between the k-points) on 4 vCPUs (Intel Xeon).", "Together these used 23 vCPU-minutes."]}}